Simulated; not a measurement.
{"formula": "Na9U3Si4O20F2", "space_group": "P2/m", "property": "electric field gradients and quadrupole couplings", "method": {"name": "r²SCAN+U (U = 1 eV on uranium)", "program": "dft", "known_error": "In our tests on 74 crystals, none a known magnet or with a U, 83 quadrupole couplings lay typically 10% from the measured ones, but small ones can be far off, and in four salts with nearly degenerate d orbitals Fe's Mössbauer splittings were mostly 1.6 to 3 times too large."}, "notes": ["The gradients are for atoms at rest. Vzz is the tensor's principal value of largest size. A coupling is the size of eQVzz/h, for the isotope's tabulated quadrupole moment Q (Stone, IAEA, INDC(NDS)-0833, 2021). A site's number counts its element's sites in the structure's order.", "Spin–orbit coupling is left out, which can move the gradients at and beside U. In our tests it moved some heavy elements' by next to nothing, and Bi's in Bi₂Se₃ by over half.", "The gradients are those of the magnetic state, whose order, uneven filling of the orbitals or slight distortion can give a site a gradient or an asymmetry that the structure's symmetry forbids. Where it makes a site's atoms differ, the largest is given. An NQR line leaves out the hyperfine field of that order, which would split it.", "The remaining notes are on the crystal's structure and ground state.", "The ground state's moments on uranium are the spins alone, without the orbital moments that spin–orbit coupling brings. The real moments on uranium, and their order, may be quite different, or they may vanish.", "The ground state's band edges weren't searched for again with spin–orbit coupling, so its gap with that may be too wide. The ground state's two gaps alone don't show whether spin–orbit coupling has inverted the bands.", "In our tests on UO₂, CeO₂ and CeF₃, the gap in r²SCAN+U was about 1 to 3 eV too narrow (against the measured gaps in Chen and Kaltsoyannis, J. Phys. Chem. C 126, 11426, 2022; Lukens et al., Chemical Science, 2023; and Itoh et al., Journal of Luminescence, 2009).", "With spin–orbit coupling a gap in r²SCAN+U is usually too narrow, unless the bands are inverted, so it needn't be nearer the real one than the gap without.", "r²SCAN+U can choose the wrong magnetic order, or give one to a crystal that really has none."], "caution": "Some of these results are doubtful; see the notes after them.", "structure": {"cell": {"a": 5.866, "b": 7.391, "c": 11.811, "beta": 95.08}, "sites": [["Na", "1a", 0, 0, 0], ["Na", "2j", 0.5, 0.248, 0], ["Na", "2k", 0, 0.2725, 0.5], ["Na", "2l", 0.5, 0.274, 0.5], ["Na", "2n", 0.2822, 0.5, 0.7209], ["U", "1b", 0, 0.5, 0], ["U", "2m", 0.2878, 0, 0.713], ["Si", "4o", 0.2022, 0.2828, 0.2366], ["O", "2m", 0.2638, 0, 0.5545], ["O", "2m", 0.3154, 0, 0.8706], ["O", "2n", 0.1938, 0.5, 0.2597], ["O", "2n", 0.2612, 0.5, 0.9137], ["O", "4o", 0.0115, 0.2059, 0.6984], ["O", "4o", 0.1745, 0.2517, 0.1013], ["O", "4o", 0.4481, 0.2158, 0.297], ["F", "2n", 0.2555, 0.5, 0.5334]], "relaxed_in": "r²SCAN+U (U = 1 eV on uranium)", "starting_structure": "a calculated one from the Materials Project"}, "values": {"sites": {"Na1": {"Vzz_1e21_V_per_m2": 1.03, "asymmetry": 0.84, "Vzz_axis": "towards a neighbouring O", "isotope": "23Na", "quadrupole_coupling_size_MHz": 2.58, "highest_NQR_line_MHz": 1.44}, "Na2": {"Vzz_1e21_V_per_m2": -1.35, "asymmetry": 0.31, "Vzz_axis": "towards a neighbouring O", "isotope": "23Na", "quadrupole_coupling_size_MHz": 3.4, "highest_NQR_line_MHz": 1.73}, "Na3": {"Vzz_1e21_V_per_m2": 1.27, "asymmetry": 0.01, "Vzz_axis": "at 52° to its shortest bond (to F)", "isotope": "23Na", "quadrupole_coupling_size_MHz": 3.18, "highest_NQR_line_MHz": 1.59}, "Na4": {"Vzz_1e21_V_per_m2": 1.21, "asymmetry": 0.21, "Vzz_axis": "at 53° to its shortest bond (to F)", "isotope": "23Na", "quadrupole_coupling_size_MHz": 3.05, "highest_NQR_line_MHz": 1.54}, "Na5": {"Vzz_1e21_V_per_m2": -2.07, "asymmetry": 0.17, "Vzz_axis": "along c (along its bonds to F and O)", "isotope": "23Na", "quadrupole_coupling_size_MHz": 5.22, "highest_NQR_line_MHz": 2.62}, "U1": {"Vzz_1e21_V_per_m2": null}, "U2": {"Vzz_1e21_V_per_m2": null}, "Si": {"Vzz_1e21_V_per_m2": 2.58, "asymmetry": 0.52}, "O1": {"Vzz_1e21_V_per_m2": 2.22, "asymmetry": 0.78, "isotope": "17O", "quadrupole_coupling_size_MHz": 1.37, "highest_NQR_line_MHz": 0.376}, "O2": {"Vzz_1e21_V_per_m2": 2.44, "asymmetry": 0.19, "isotope": "17O", "quadrupole_coupling_size_MHz": 1.51, "highest_NQR_line_MHz": 0.45}, "O3": {"Vzz_1e21_V_per_m2": 8.26, "asymmetry": 0.07, "isotope": "17O", "quadrupole_coupling_size_MHz": 5.12, "highest_NQR_line_MHz": 1.53}, "O4": {"Vzz_1e21_V_per_m2": 1.1, "asymmetry": 0.18, "isotope": "17O", "quadrupole_coupling_size_MHz": 0.68, "highest_NQR_line_MHz": 0.203}, "O5": {"Vzz_1e21_V_per_m2": 4.89, "asymmetry": 0.34, "isotope": "17O", "quadrupole_coupling_size_MHz": 3.03, "highest_NQR_line_MHz": 0.889}, "O6": {"Vzz_1e21_V_per_m2": 4.13, "asymmetry": 0.52, "isotope": "17O", "quadrupole_coupling_size_MHz": 2.56, "highest_NQR_line_MHz": 0.732}, "O7": {"Vzz_1e21_V_per_m2": 4.82, "asymmetry": 0.43, "isotope": "17O", "quadrupole_coupling_size_MHz": 2.98, "highest_NQR_line_MHz": 0.866}, "F": {"Vzz_1e21_V_per_m2": 1.95, "asymmetry": 0.14}}}, "ground_state": {"method": "r²SCAN+U", "program": "dft", "energy_above_hull_meV_per_atom": 0, "magnetic_order": "ferromagnetic", "kind_of_order_is_decided_in_this_method": false}, "notes_on_the_results": {"notes": ["In 10²¹ V/m², Vzz comes out as +37.8 (asymmetry 0.78) at U1 and +71.5 (asymmetry 0.34) at U2. That isn't given as a value, since the f shell may be partly filled, and this calculation can't be relied on for which of its orbitals are filled.", "Where the asymmetry is near 1, Vzz's sign and axis say little.", "The remaining notes are on the crystal's structure and ground state.", "The magnetic order is undecided, since the lowest states are too close to rank with confidence.", "The electrons with a U may settle in several states, and this is the lowest that a search found in this cell."]}, "run_times": {"this_property": ["r²SCAN+U single point with electric field gradients (38 atoms, 96 k-points, spin-polarised): 81 s on 16 vCPUs (AMD EPYC)."]}}